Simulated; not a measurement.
{"material": "amorphous Al₄₇Hf₃₇Si₁₆ oxide", "family": "amorphous high-κ oxides", "design": {"base": "Al", "second": "Hf", "second_percent": 37, "third": "Si", "third_percent": 16, "fourth": null, "fourth_percent": 0, "nitrogen": 0}, "nominal_atomic_percent": {"Al": 17.0, "Hf": 13.38, "O": 63.83, "Si": 5.79}, "method": "One cell of this glass, which learned potentials quenched from the melt and DFT then relaxed. One cell's values scatter about the glass's. Springs kept the hot anions from pairing. So fast a quench leaves more disorder than a real glass has, and the composition may really crystallise or unmix. VASP then calculated the cells in r²SCAN+rVV10 at one k-point, without spin. A cell counts as relaxed if no force is over 0.15 eV/Å. A learned potential proposes how the ions follow a strain or a field, and directions in which it slides are pinned. That can leave one cell's modulus a fifth too high. The moduli are Voigt's averages, an upper bound. Neighbours are counted within 1.32 times the cation's usual distance to its three nearest anions, and their means are over the cations. The mean bond length averages each kind of bond's median. The formation energy is from the elements' crystals and molecules, whose runs had their own cutoff and k-meshes, with no correction. The electrons' responses are plain r²SCAN's. The spectrum is of independent electrons on a finer mesh, with the empty bands raised by HSE06's shift. Tauc's line is fitted where α is 30,000 to 200,000 per cm, and no gap is given where it ends well below the cells' lowest transitions. The index is at 633 nm, from ε∞ in a finite field, with that spectrum's dispersion.", "check_against_measurements": {"summary": "Against measurements on dense films and bulk glasses of oxides and oxynitrides, this method's mean error, and its root-mean-square error in a change, were: density 1% low and 5% (45 cases); Young's modulus 18% low and 21% (29 cases); index 1% high and 3% (34 cases); dielectric constant κ 3% low and 37% (76 cases); Tauc gap 13% low and 23% (31 cases, and 1 with no value). Over amorphous materials of all sorts, they were 1% high and 2% for 50 bond lengths, and 1% high and 13% for 53 coordination numbers. No formation energy or thermal conductivity was compared.", "properties": {"density": {"bar": "met", "least_change_taken_as_resolved": "12%"}, "Young's modulus": {"bar": "missed, with an error in a change of 21% (23% among films), against a bar of 11% and 64% for predicting no change", "least_change_taken_as_resolved": "26%"}, "refractive index": {"bar": "missed, with an error in a change of 4.1% among films, against a bar of 3.5% and 19% for predicting no change", "least_change_taken_as_resolved": "7%"}, "dielectric constant κ": {"bar": "missed, with an error in a change of 37% (45% among films), against a bar of 15% and 90% for predicting no change", "least_change_taken_as_resolved": "57%"}, "Tauc gap": {"bar": "missed, with an error in a change of 23%, against a bar of 9% and 39% for predicting no change", "least_change_taken_as_resolved": "26%"}, "mean bond length": {"bar": "missed, with an error in a change of 2.7% among films, against a bar of 2% and 22% for predicting no change", "least_change_taken_as_resolved": "4%"}, "mean coordination number": {"bar": "missed, with an error in a change of 13% (15% among films), against a bar of 10% and 69% for predicting no change", "least_change_taken_as_resolved": "17%"}}}, "atoms_in_the_cell": {"Al": 18, "Hf": 14, "O": 65, "Si": 5}, "density_g_per_cm3": 6.062, "youngs_modulus_gpa": 159.364, "mean_coordination": 5.378, "mean_bond_length_angstrom": 1.944, "formation_energy_ev_per_atom": -3.389, "static_dielectric_constant": 11.897, "refractive_index": 1.863, "tauc_gap_ev": 5.955, "bulk_modulus_gpa": 121.85, "shear_modulus_gpa": 62.153, "electronic_dielectric_constant": 3.398, "hse06_gap_between_levels_at_gamma_ev": 5.514, "failures": [], "structure_from_the_learned_potential": {"cubic_cell_side_angstrom": 10.462, "positions_angstrom": {"Al": [[3.864, 4.448, 4.148], [6.231, 1.878, 9.107], [4.768, 2.477, 1.404], [8.196, 10.4, 3.377], [7.652, 6.225, 9.48], [2.424, 8.893, 1.905], [4.584, 10.333, 9.72], [1.5, 5.458, 9.681], [2.129, 0.185, 3.745], [2.485, 3.919, 1.656], [7.999, 7.744, 1.52], [9.33, 3.962, 0.569], [3.026, 1.989, 5.866], [10.138, 6.89, 7.457], [0.754, 1.225, 0.91], [9.666, 4.391, 7.939], [1.197, 3.064, 3.691], [6.424, 5.012, 1.74]], "Hf": [[2.443, 5.365, 6.705], [5.292, 9.586, 2.629], [10.362, 8.383, 10.09], [7.639, 6.77, 4.374], [4.431, 4.747, 9.322], [5.845, 0.083, 6.332], [10.348, 8.577, 4.554], [5.097, 7.335, 7.248], [5.99, 2.168, 3.952], [2.305, 9.043, 6.812], [9.009, 1.699, 6.005], [4.617, 7.523, 0.182], [6.527, 4.225, 6.525], [0.501, 6.205, 2.564]], "O": [[1.419, 0.041, 2.134], [4.575, 5.213, 7.238], [9.735, 6.559, 4.129], [8.088, 0.083, 6.825], [9.868, 10.339, 0.22], [0.699, 7.756, 6.253], [10.162, 3.178, 4.63], [8.575, 8.144, 5.702], [6.859, 2.038, 5.963], [3.017, 7.22, 7.256], [6.515, 6.257, 6.036], [9.84, 7.239, 1.309], [4.32, 9.174, 6.313], [2.55, 1.06, 7.278], [6.278, 3.278, 2.048], [5.365, 0.643, 8.18], [1.292, 2.611, 1.952], [5.32, 5.595, 0.549], [8.183, 7.729, 10.195], [0.602, 6.814, 8.978], [3.219, 6.308, 9.847], [9.497, 4.354, 2.376], [9.354, 8.477, 8.068], [8.412, 8.621, 3.12], [3.441, 9.582, 3.362], [5.654, 7.876, 3.978], [4.016, 9.582, 0.827], [1.442, 5.205, 0.963], [6.639, 8.71, 7.271], [8.099, 2.235, 3.733], [3.536, 6.222, 4.747], [1.261, 7.96, 3.145], [1.206, 9.733, 8.366], [7.758, 1.258, 9.591], [6.59, 0.009, 4.197], [4.522, 8.716, 8.984], [1.644, 8.379, 0.445], [5.049, 1.097, 2.506], [3.671, 3.517, 0.361], [9.504, 2.189, 0.82], [7.828, 4.835, 0.187], [5.334, 3.789, 4.996], [5.951, 6.522, 8.936], [2.442, 4.449, 8.483], [8.641, 5.886, 8.027], [1.954, 1.72, 4.484], [6.248, 8.379, 1.289], [9.53, 0.122, 4.518], [7.467, 6.28, 2.411], [2.863, 3.732, 5.605], [10.456, 1.553, 7.405], [4.512, 1.275, 5.306], [5.991, 3.487, 8.468], [3.73, 7.43, 2.178], [8.526, 3.432, 7.044], [0.393, 5.23, 6.899], [7.884, 4.669, 4.587], [5.134, 1.438, 10.428], [7.766, 0.35, 1.715], [10.331, 4.268, 9.576], [1.482, 1.453, 9.777], [1.504, 9.757, 5.125], [3.756, 3.223, 2.833], [1.851, 4.692, 3.368], [5.124, 5.435, 3.102]], "Si": [[8.215, 8.954, 7.072], [8.87, 3.691, 3.743], [1.227, 0.926, 8.281], [4.464, 6.844, 3.536], [8.579, 0.883, 0.433]]}}, "structure_relaxed_by_dft": {"cubic_cell_side_angstrom": 10.449, "positions_angstrom": {"Al": [[3.856, 4.452, 4.137], [6.234, 1.868, 9.083], [4.768, 2.474, 1.394], [8.193, 10.405, 3.383], [7.628, 6.228, 9.47], [2.426, 8.878, 1.91], [4.578, 10.326, 9.69], [1.499, 5.445, 9.664], [2.152, 0.18, 3.751], [2.478, 3.906, 1.655], [7.998, 7.744, 1.519], [9.313, 3.958, 0.569], [3.021, 1.984, 5.871], [10.115, 6.884, 7.446], [0.745, 1.225, 0.937], [9.643, 4.386, 7.934], [1.216, 3.069, 3.723], [6.418, 5.019, 1.723]], "Hf": [[2.429, 5.361, 6.687], [5.313, 9.578, 2.606], [10.364, 8.374, 10.072], [7.635, 6.76, 4.367], [4.417, 4.725, 9.301], [5.84, 0.074, 6.298], [10.348, 8.57, 4.552], [5.081, 7.324, 7.221], [5.971, 2.18, 3.941], [2.309, 9.026, 6.825], [8.995, 1.705, 6.002], [4.577, 7.515, 0.167], [6.516, 4.22, 6.513], [0.505, 6.2, 2.56]], "O": [[1.425, 0.037, 2.145], [4.565, 5.199, 7.218], [9.733, 6.552, 4.123], [8.069, 0.085, 6.805], [9.863, 10.322, 0.256], [0.698, 7.749, 6.257], [10.15, 3.175, 4.632], [8.571, 8.129, 5.696], [6.849, 2.048, 5.949], [3.004, 7.202, 7.255], [6.513, 6.247, 6.021], [9.834, 7.249, 1.314], [4.31, 9.151, 6.281], [2.554, 1.062, 7.294], [6.276, 3.286, 2.04], [5.369, 0.633, 8.159], [1.281, 2.61, 1.98], [5.303, 5.589, 0.536], [8.185, 7.728, 10.179], [0.596, 6.801, 8.967], [3.204, 6.284, 9.818], [9.486, 4.353, 2.369], [9.339, 8.474, 8.064], [8.403, 8.621, 3.121], [3.46, 9.57, 3.348], [5.663, 7.876, 3.968], [4.023, 9.573, 0.812], [1.438, 5.19, 0.958], [6.621, 8.694, 7.246], [8.092, 2.215, 3.72], [3.538, 6.229, 4.756], [1.274, 7.95, 3.144], [1.191, 9.724, 8.376], [7.756, 1.234, 9.57], [6.584, 0.011, 4.196], [4.479, 8.714, 8.946], [1.669, 8.346, 0.445], [5.043, 1.1, 2.497], [3.659, 3.501, 0.357], [9.477, 2.188, 0.836], [7.813, 4.84, 0.188], [5.316, 3.793, 4.986], [5.933, 6.529, 8.92], [2.431, 4.431, 8.463], [8.623, 5.884, 8.022], [1.944, 1.705, 4.499], [6.239, 8.347, 1.271], [9.532, 0.126, 4.522], [7.465, 6.275, 2.405], [2.846, 3.724, 5.587], [10.447, 1.556, 7.4], [4.501, 1.275, 5.298], [5.984, 3.482, 8.461], [3.724, 7.422, 2.172], [8.504, 3.428, 7.045], [0.38, 5.221, 6.893], [7.87, 4.651, 4.575], [5.135, 1.438, 10.406], [7.735, 0.338, 1.718], [10.311, 4.258, 9.565], [1.469, 1.46, 9.79], [1.531, 9.732, 5.127], [3.759, 3.216, 2.831], [1.868, 4.699, 3.369], [5.12, 5.439, 3.096]], "Si": [[8.199, 8.944, 7.064], [8.86, 3.676, 3.73], [1.223, 0.932, 8.292], [4.461, 6.85, 3.536], [8.563, 0.874, 0.441]]}}, "run_times": ["melt and quench on the learned potential PET-MAD-S 1.6 (with VASP's single points, to correct its pressure), 6 runs (97 to 102 atoms): 4,329 to 8,425 s each on 4 vCPUs (AMD EPYC, Intel Xeon).", "r²SCAN+rVV10 relaxation in VASP, 6 runs (97 to 102 atoms): 252 to 567 s each on 16 vCPUs (AMD EPYC, Intel Xeon).", "r²SCAN response to a field in VASP, 4 runs (97 to 102 atoms): 633 to 1,356 s each on 16 vCPUs (AMD EPYC, Intel Xeon).", "r²SCAN+rVV10 force constants in VASP, 4 runs (97 to 102 atoms): 456 to 920 s each on 16 vCPUs (AMD EPYC, Intel Xeon).", "r²SCAN+rVV10 elastic constants in VASP, 6 runs (97 to 102 atoms): 637 to 1,121 s each on 16 vCPUs (AMD EPYC, Intel Xeon).", "HSE06 levels in VASP, 4 runs (97 to 102 atoms): 117 to 218 s each on 16 vCPUs (AMD EPYC, Intel Xeon).", "r²SCAN optical spectrum in VASP, 4 runs (97 to 102 atoms): 347 to 985 s each on 16 vCPUs (AMD EPYC, Intel Xeon)."]}